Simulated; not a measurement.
{"formula": "CuGa3As2Te2", "space_group": "P-4m2", "property": "spin–orbit splittings at the band edges", "method": {"name": "r²SCAN with spin–orbit coupling", "program": "dft", "known_error": "In our tests on 11 semiconductors with no atom heavier than tellurium, r²SCAN's split-off energies were typically 5% under the measured ones (in Carrier and Wei, arXiv:cond-mat/0403409), while its gaps are usually too narrow, and its spin splittings have had only one test against measurement (Sakano et al., arXiv:1205.3005)."}, "notes": ["The bands, and so the gap, were made self-consistent with spin–orbit coupling, with no atom moved.", "The remaining notes are on the crystal's structure and ground state.", "The ground state's two gaps alone don't show whether spin–orbit coupling has inverted the bands.", "r²SCAN+rVV10 puts Cu's and Ag's filled d levels too high, so such a compound's gap is typically 0.6 to 1.1 eV too narrow, and can close.", "With spin–orbit coupling a gap in r²SCAN+rVV10 is usually too narrow, unless the bands are inverted, so it needn't be nearer the real one than the gap without."], "caution": "Some of these results are doubtful; see the notes after them.", "structure": {"cell": {"a": 4.098, "c": 11.735}, "sites": [["Cu", "1a", 0, 0, 0], ["Ga", "1d", 0, 0, 0.5], ["Ga", "2f", 0.5, 0.5, 0.2653], ["As", "2g", 0, 0.5, 0.3822], ["Te", "2g", 0, 0.5, 0.8741]], "relaxed_in": "r²SCAN+rVV10", "starting_structure": "a calculated one, made by putting other elements into a structure from the Materials Project or the Crystallography Open Database and relaxing it with the learned potential PET-OMat"}, "values": {"r²SCAN_gap_without_the_coupling_eV": 0.42, "r²SCAN_gap_with_the_coupling_eV": 0.29, "valence_top_at": "Γ", "conduction_bottom_at": "Γ", "valence_spin_splitting_meV": 2, "valence_spin_splitting_coefficient_α_eV_Å": 0.42, "conduction_spin_splitting_meV": 0, "conduction_spin_splitting_coefficient_α_eV_Å": 0.18}, "ground_state": {"method": "r²SCAN+rVV10", "program": "dft", "energy_above_hull_meV_per_atom": 16, "magnetic_order": "none"}, "notes_on_the_results": {"notes": ["In so narrow a gap the coupling may have inverted the bands, which this calculation doesn't check.", "r²SCAN's gap with the coupling, 0.29 eV, is well under HSE06's with spin–orbit coupling, 0.76, which can make the spin splittings many times too large.", "Without the coupling, the valence edge at Γ has three levels within 305 meV. With it, the second pair of levels there lies 134 meV lower than the first, and the third 561 meV lower. The closest fit to one threefold level has a split-off energy of 407 meV. That doesn't count as a value, since levels so far apart may be unrelated, and fit by chance.", "Without the coupling, the conduction edge isn't a threefold level that lies clear of the other bands, so it gets no split-off energy.", "Spins at the valence edge: the band's two branches lie 2.4 meV apart. Near Γ they part by 2αk, with a linear coefficient α of 0.42 eV Å across [0 0 1] and next to nothing along it. The two branches carry next to no spin.", "Spins at the conduction edge: the band's two branches lie within 1 meV of each other. Near Γ they part by 2αk, with a linear coefficient α of 0.18 eV Å across [0 0 1] and next to nothing along it. The spins turn the opposite way to k as k goes round the point, in Dresselhaus's pattern. Their component along any one axis makes up at most 50% of their squared length, with each direction of k weighted by its splitting squared."]}, "run_times": {"this_property": ["r²SCAN single point, 2 runs (8 atoms): 4 s (50 k-points) and 9 s (196 k-points) on 4 vCPUs (AMD EPYC).", "r²SCAN single point with band energies, 2 runs (8 atoms, 128 k-points): 12 s (bands at 10 k-points) and 25 s (bands at 85 k-points) on 4 vCPUs (AMD EPYC).", "r²SCAN+SOC single point with band energies (8 atoms, 100 k-points, with a search for the band edges): 75 s on 16 vCPUs (AMD EPYC).", "Together these used 23 vCPU-minutes."]}}